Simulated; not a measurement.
{"formula": "BaLa3Ni2O8", "space_group": "Amm2", "property": "dielectric response", "method": {"name": "r²SCAN+U (U = 2.4 eV on Ni) finite displacements for the vibrations and the Born charges, by forces and Berry phases, and PBEsol+U (U = 6.2 eV on Ni) perturbation theory for the electronic permittivity, at 0 K, in its magnetic order", "program": "dft", "known_error": "In our tests on magnetic insulators, nearly all with a U, PBEsol's electronic permittivity on its own structures was typically 17% above the measured one (17 crystals, whose mean errors ran from 5 to 40%), and in CrN, where it stood in as it does here, both permittivities were about 35% above those of one measured film."}, "notes": ["The indices and the reflectance, at normal incidence, hold well below the gap and above the vibrations, and the polarisability is by Clausius and Mossotti's relation. A single permittivity is a mean over directions, and the single index and the reflectance follow from the mean electronic permittivity. The principal indices are listed lowest first, and the birefringence is their spread.", "Tensors have x along a and y in the plane of a and b, and a Born tensor is that of the atom at its site's listed position, with a row for each direction of the field. An element's sites are numbered in the structure's order.", "The listed frequencies are harmonic, at Γ and transverse, with each degenerate set given once, and a negative one is imaginary. Stability away from Γ wasn't calculated.", "The remaining notes are on the crystal's structure and ground state.", "In our tests on oxides of divalent Mn or Ni, the gap in r²SCAN with a U was mostly too narrow, by up to 1.8 eV.", "r²SCAN+U can choose the wrong magnetic order, or give one to a crystal that really has none."], "caution": "Some of these results are doubtful; see the notes after them.", "structure": {"cell": {"a": 5.473, "b": 5.439, "c": 12.837}, "sites": [["Ba", "2a", 0, 0, 0], ["La", "2a", 0, 0, 0.2805], ["La", "2b", 0.5, 0, 0.5072], ["La", "2b", 0.5, 0, 0.7838], ["Ni", "2a", 0, 0, 0.642], ["Ni", "2b", 0.5, 0, 0.1405], ["O", "2a", 0, 0, 0.4686], ["O", "2a", 0, 0, 0.8014], ["O", "2b", 0.5, 0, 0.3254], ["O", "2b", 0.5, 0, 0.9695], ["O", "8f", 0.2623, 0.2497, 0.6501]], "relaxed_in": "r²SCAN+U (U = 2.4 eV on Ni)", "starting_structure": "a calculated one from the Alexandria database"}, "values": {"static_permittivity": null, "electronic_permittivity": 10.5, "ionic_permittivity": null, "refractive_index": 3.23, "principal_refractive_indices": [2.515, 3.344, 3.72], "birefringence": 1.204, "reflectance_below_the_gap": 0.278, "electronic_polarisability_Å3_per_formula_unit": 34.6, "static_permittivity_tensor": null, "electronic_permittivity_tensor": [[11.2, 0, 0], [0, 13.8, 0], [0, 0, 6.33]], "born_charges_e": [{"site": "Ba", "mean": 2.73, "tensor": [[2.9, 0, 0], [0, 2.3, 0], [0, 0, 2.99]]}, {"site": "La1", "mean": 4.13, "tensor": [[4.52, 0, 0], [0, 3.39, 0], [0, 0, 4.5]]}, {"site": "La2", "mean": 4.28, "tensor": [[3.35, 0, 0], [0, 4.51, 0], [0, 0, 4.98]]}, {"site": "La3", "mean": 4.15, "tensor": [[3.32, 0, 0], [0, 4.56, 0], [0, 0, 4.59]]}, {"site": "Ni1", "mean": 2.19, "tensor": [[2.25, 0, 0], [0, 2.33, 0], [0, 0, 1.99]]}, {"site": "Ni2", "mean": 2.32, "tensor": [[1.99, 0, 0], [0, 2.77, 0], [0, 0, 2.21]]}, {"site": "O1", "mean": -2.77, "tensor": [[-2.54, 0, 0], [0, -2.31, 0], [0, 0, -3.45]]}, {"site": "O2", "mean": -2.81, "tensor": [[-2.85, 0, 0], [0, -2.97, 0], [0, 0, -2.63]]}, {"site": "O3", "mean": -2.65, "tensor": [[-2.21, 0, 0], [0, -2.19, 0], [0, 0, -3.55]]}, {"site": "O4", "mean": -2.59, "tensor": [[-2.01, 0, 0], [0, -2.28, 0], [0, 0, -3.48]]}, {"site": "O5", "mean": -2.25, "tensor": [[-2.18, -0.42, 0.17], [-0.53, -2.53, 0.06], [-0.09, -0.24, -2.04]]}], "infrared_active_frequencies_cm-1": [-78, 35, 66, 75, 98, 106, 124, 133, 138, 146, 159, 162, 181, 200, 203, 217, 230, 235, 240, 243, 284, 286, 308, 324, 335, 337, 354, 376, 383, 398, 447, 470, 482, 557, 633, 639], "permittivity_that_each_adds": null, "other_optical_frequencies_cm-1": [163, 293, 534], "highest_polar_longitudinal_frequency_cm-1": 655}, "ground_state": {"method": "r²SCAN+U", "program": "dft", "energy_above_hull_meV_per_atom": 15, "magnetic_order": "ferromagnetic", "kind_of_order_is_decided_in_this_method": false}, "notes_on_the_results": {"notes": ["Perturbation theory here doesn't take r²SCAN with spin, so the electronic permittivity is PBEsol+U's, on the same structure. HSE06 gave no electronic permittivity. The response to a field didn't converge with the k-points of our usual mesh, and no finer one was run. So PBEsol stood in for HSE06, with a U of 6.2 eV on Ni. In our tests PBEsol+U's value was 8 to 34% above HSE06's in seven magnets, and 81% in one with a narrow gap, so it doesn't compare well with another crystal's in HSE06.", "The static permittivity is too unsure to count as a result. A vibration at Γ is imaginary, at 78i cm⁻¹, so in r²SCAN+U the crystal would distort, unless zero-point motion or heat holds it. The ions' response holds only at a minimum. Moving the atoms along the vibration at 78i cm⁻¹ would lower the space group to Cm. From the electrons and the real vibrations alone, the static permittivity would be 37.3 along a, 142 along b and 26.2 along c, with a mean of 68.6. That leaves out a polar vibration that came out imaginary or at zero, so a real crystal's value may be far higher for a field along that vibration's dipole.", "The lowest optical vibration's kinetic energy is 75% O and 25% La, and the highest one's 83% O and 17% Ni.", "By site, the lowest vibration's kinetic energy is 35% O1, 24% O3, 13% La2 and 11% O5.", "With so narrow a gap the electronic permittivity can be far off.", "For comparison, the crystal was relaxed again and calculated wholly in PBEsol, with a U of 6.2 eV on Ni. Its volume there is 1.8% smaller. Its gap on the k-mesh is then 0.34 eV. That gives a mean electronic permittivity of 12.32 and no firm static one, with the lowest vibration at 93i cm⁻¹. That relaxation, and any run in PBEsol with phonons or Berry phases, count in this record's times, but not in its values.", "A separate calculation in HSE06, on the structure that is given, and free to go on to a finer k-mesh, gave a mean electronic permittivity of 6.15. HSE06 was usually the nearer to measurement in our tests on magnets, so this record's electronic permittivity and indices may be too high by more than its known error says. But with so narrow a gap HSE06's can be far off too.", "The remaining notes are on the crystal's structure and ground state.", "The magnetic order is undecided, since the lowest states are too close to rank with confidence."]}, "run_times": {"this_property": ["r²SCAN+U finite-difference Γ-point phonons with their ground state (14 atoms, 200 k-points, spin-polarised): 19 min on 16 vCPUs (Intel Xeon).", "r²SCAN+U single point with Berry-phase polarisation, 37 runs (14 atoms, 7×7×7 k-mesh, spin-polarised): 22 s to 2.9 min each on 16 vCPUs, summing to 32 min.", "HSE06 single point (14 atoms, 48 k-points, spin-polarised): 2.7 min on 16 vCPUs (AMD EPYC).", "HSE06 DFPT permittivity and Born charges with their ground state (14 atoms, 48 k-points, spin-polarised): 51 min on 32 vCPUs (Intel Xeon).", "PBEsol+U single point, 8 runs (14 atoms, spin-polarised): from 11 s (36 k-points, light settings) to 64 s (288 k-points) on 4 vCPUs (Intel Xeon), summing to 4.1 min.", "PBEsol+U search for the lowest filling of the orbitals, 2 runs (14 atoms, 3×3×3 k-mesh, spin-polarised, light settings): 82 to 95 s each on 4 vCPUs (Intel Xeon).", "PBEsol+U single point with band energies, 4 runs (14 atoms, 200 k-points, spin-polarised): from 12 s (bands at 40 k-points) to 73 s (bands at 134 k-points) on 16 vCPUs, summing to 2.5 min.", "PBEsol+U DFPT permittivity and Born charges with their ground state (14 atoms, 200 k-points, 540-point k-mesh for the density and further k-points of its own for the field's response, spin-polarised): 3.4 min on 32 vCPUs (Intel Xeon).", "PBEsol+U relaxation (14 atoms, 120 k-points, spin-polarised, 6 steps): 17 s on 16 vCPUs (Intel Xeon).", "PBEsol+U DFPT Γ-point phonons, permittivity and Born charges with their ground state (14 atoms, 200 k-points, 540-point k-mesh for the density and further k-points of its own for the field's response, spin-polarised): 6.9 min on 32 vCPUs (Intel Xeon).", "Together these used 48 vCPU-hours."]}}